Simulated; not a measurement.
{"formula": "Sr2CuZn4Ge3", "space_group": "P-4m2", "property": "relaxed structure and formation energy", "method": {"name": "r²SCAN", "program": "dft", "known_error": "On alloys and other crystals with few anions or none in our tests, it missed measured formation enthalpies by 0.05 eV per atom and volumes by 1.5% on average. Its competing phases and elements may have used any of our builds. Put on one zero, their energies agreed within 0.13 meV per atom in nine of ten, but about one magnetic run in fifty ended in another state."}, "notes": ["A learned potential took the relaxation's first steps, and DFT finished it. No distortion of lower symmetry was looked for, except any that an order of spins or orbitals brings, so the crystal may be unstable against one.", "The hull is built from a list of measured and predicted phases of these elements, in the same method. Most of those were relaxed by a learned potential and then loosely by DFT, which in a few left the potential's cell as it was.", "In our tests the cohesive energies of 22 transition metals missed by 0.4 eV per atom on average, and a compound carries its elements' errors in proportion.", "The states at the Fermi level are averaged over about 0.1 eV.", "A label such as Zn1 counts that element's sites, in the structure's order.", "The formation energy is relative to fcc Sr (ferromagnetic in r²SCAN, unlike the real metal; the moments lower that metal by about 8 meV per Sr atom), fcc Cu, hcp Zn and diamond Ge.", "Our list of phases has no other structure of this formula, so none was compared."], "structure": {"cell": {"a": 4.268, "c": 10.717}, "sites": [["Sr", "2g", 0, 0.5, 0.2485], ["Cu", "1a", 0, 0, 0], ["Zn", "1c", 0.5, 0.5, 0.5], ["Zn", "1d", 0, 0, 0.5], ["Zn", "2g", 0, 0.5, 0.8735], ["Ge", "1b", 0.5, 0.5, 0], ["Ge", "2g", 0, 0.5, 0.637]], "relaxed_in": "r²SCAN", "before_relaxation": {"source": "a calculated one from the Alexandria database", "space_group": "P-4m2", "cell": {"a": 4.289, "c": 10.963}, "sites": [["Sr", "2g", 0, 0.5, 0.2501], ["Cu", "1a", 0, 0, 0], ["Zn", "1c", 0.5, 0.5, 0.5], ["Zn", "1d", 0, 0, 0.5], ["Zn", "2g", 0, 0.5, 0.8708], ["Ge", "1b", 0.5, 0.5, 0], ["Ge", "2g", 0, 0.5, 0.6374]]}}, "values": {"formation_energy_eV_per_atom": -0.378, "energy_above_hull_meV_per_atom": 47, "cohesive_energy_eV_per_atom": 2.88, "band_gap_eV": 0.0, "states_at_fermi_level_per_eV_per_atom": 0.27, "unenhanced_sommerfeld_coefficient_mJ_per_K2_per_mol_of_atoms": 0.65, "density_g_per_cm3": 6.11, "volume_Å3_per_atom": 19.52, "magnetic_order": "none", "dimensions_of_bonding": 3, "is_polar": false, "nearest_neighbours_Å": {"Cu–Zn": 2.53, "Zn–Ge": 2.53, "Sr–Ge": 3.26}, "neighbours": {"Sr": "6 Ge (4 at 3.26 and 2 at 3.41 Å), 8 Zn (4 at 3.29 and 4 at 3.44 Å) and 2 Cu at 3.41 Å", "Cu": "4 Zn at 2.53 Å, 4 Ge at 3.02 Å and 4 Sr at 3.41 Å [distorted cuboctahedron]", "Zn1 and Zn2": "4 Ge at 2.59 Å, 4 Zn at 3.02 Å and 4 Sr at 3.44 Å", "Zn3": "2 Cu at 2.53 Å, 3 Ge at 2.53 Å and 4 Sr at 3.29 Å", "Ge1": "4 Zn at 2.53 Å, 4 Cu at 3.02 Å and 4 Sr at 3.41 Å [distorted cuboctahedron]", "Ge2": "5 Zn (1 at 2.53 and 4 at 2.59 Å) and 4 Sr at 3.26 Å"}, "lowest_mixture_of_other_formulas": [{"formula": "SrZn2Ge2", "space_group": "I4/mmm", "share_of_atoms": 0.385, "formation_energy_eV_per_atom": -0.42, "structure_is_from": "the Materials Project"}, {"formula": "SrZnGe", "space_group": "P6_3/mmc", "share_of_atoms": 0.3, "formation_energy_eV_per_atom": -0.63, "structure_is_by_analogy": true}, {"formula": "Cu5Zn8", "space_group": "I-43m", "share_of_atoms": 0.2, "formation_energy_eV_per_atom": -0.126, "structure_is_from": "the Materials Project"}, {"formula": "SrCuZnGe2", "space_group": "I-4m2", "share_of_atoms": 0.115, "formation_energy_eV_per_atom": -0.426, "structure_is_from": "OQMD"}], "energy_above_that_mixture_meV_per_atom": 47}, "notes_on_the_results": {"notes": ["No lower state came from starting with parallel spins."]}, "run_times": {"relaxation_and_ground_state": ["The learned potential PET-MAD, first guess at the structure, which DFT may not use (10 atoms): 13 s on 4 vCPUs (AMD EPYC).", "r²SCAN single point, 5 runs (10 atoms): from 12 s (192 k-points, light settings) to 22 s (432 k-points) on 4 vCPUs (AMD EPYC), summing to 83 s.", "r²SCAN relaxation (10 atoms, 196 k-points, 6 steps): 33 s on 4 vCPUs (AMD EPYC).", "r²SCAN relaxation (10 atoms, 432 k-points, 4 steps): 15 s on 16 vCPUs (AMD EPYC).", "r²SCAN single point with band energies (10 atoms, 256 k-points, bands at 130 k-points): 14 s on 16 vCPUs (AMD EPYC).", "Together these used 16 vCPU-minutes."]}}